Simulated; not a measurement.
{"formula": "InGa4S7", "space_group": "Pmn2_1", "property": "band gap and magnetic moments under pressure", "method": {"name": "r²SCAN+rVV10, from cells of slightly less and more volume with the shape and atoms relaxed, at 0 K", "program": "dft", "known_error": "In our tests of r²SCAN on nine mostly stiff crystals without moments, the gap's dE/d ln V was on average 1.0 eV from the measured one and its dE/dP 7 meV per GPa, though a soft crystal's error per GPa can be many times that, and those tests say nothing of a magnet's slopes."}, "notes": ["The remaining notes are on the crystal's structure and ground state.", "r²SCAN+rVV10 can choose the wrong magnetic order, or give one to a crystal that really has none."], "caution": "Some of these results are doubtful; see the notes after them.", "values": {"gap_slope_with_pressure_meV_per_GPa": -31.9, "gap_slope_with_log_volume_eV": 0.88, "least_direct_gap_slope_with_log_volume_eV": 0.56, "log_moment_slope_with_log_volume": 0.23, "hydrostatic_bulk_modulus_GPa": 27.6}, "structure": {"cell": {"a": 14.892, "b": 6.299, "c": 5.989}, "sites": [["In", "2a", 0, 0.0518, 0], ["Ga", "4b", 0.1234, 0.3447, 0.4802], ["Ga", "4b", 0.2442, 0.8215, 0.4873], ["S", "2a", 0, 0.1445, 0.5688], ["S", "4b", 0.1179, 0.6756, 0.6042], ["S", "4b", 0.1236, 0.3301, 0.0949], ["S", "4b", 0.2522, 0.1721, 0.5986]], "relaxed_in": "r²SCAN+rVV10", "starting_structure": "a calculated one from the Alexandria database"}, "ground_state": {"method": "r²SCAN+rVV10", "program": "dft", "energy_above_hull_meV_per_atom": 83, "band_gap_eV": 0.89, "magnetic_order": "antiferromagnetic"}, "notes_on_the_results": {"notes": ["With 2% less and more volume (steps of 0.02 in ln V), and the shape and atoms relaxed, in the same magnetic order, the pressure changes by +0.58 and −0.52 GPa, which is a bulk modulus of 27.6 GPa. Each 1% of volume changes a by 0.34%, b by 0.35% and c by 0.31%.", "The r²SCAN+rVV10 gap changes by −19 meV when squeezed and by +16 meV when stretched, so dE/d ln V is 0.88 eV and dE/dP is −31.9 meV per GPa.", "The least direct gap changes by −13 meV when squeezed and by +10 meV when stretched, so its dE/d ln V is 0.56 eV and its dE/dP is −20.3 meV per GPa.", "The integral of the spin density's size, which is 0.09 μB per atom, changes by −0.48% when squeezed and by +0.44% when stretched, so d ln m/d ln V is 0.23.", "A slope of under 1 eV in the volume is within the method's error, so even its sign is unsure.", "The remaining notes are on the crystal's structure and ground state.", "Where a spin is spread over several atoms, as here, the gap in r²SCAN+rVV10 was typically about half of HSE06's in our tests."]}, "run_times": {"this_property": ["r²SCAN+rVV10 relaxation in a fixed cell, 6 runs (48 atoms, 40 k-points, spin-polarised): from 2.8 min (3 steps) to 7.3 min (5 steps) on 16 vCPUs, summing to 27 min.", "r²SCAN+rVV10 single point with band energies, 3 runs (48 atoms, 40 k-points, bands at 17 k-points, spin-polarised): 1.9 to 3.1 min each on 16 vCPUs (Intel Xeon), summing to 7.1 min.", "Together these used 9.0 vCPU-hours."]}}